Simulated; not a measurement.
{"formula": "Nd2CoMnO6", "space_group": "P2_1/c", "property": "surface energy and band edges", "of": {"face": "(1 0 -1)", "termination": "O, with O at 0.11 Å and O at 0.74 Å beneath it as cut"}, "method": {"name": "r²SCAN+U (U = 2.3 eV on Co and 1.7 eV on Mn) on a slab, with HSE06 for the band edges that are marked so", "program": "our DFT code", "known_error": "Magnets with a gap are untested, and on ten faces of other crystals ionisation energies were on average 0.8 eV too low in r²SCAN and 0.4 eV off in HSE06, and up to 1.7 and 1.1 too low. No slab in those tests had a U."}, "notes": ["The slab was started in the crystal's magnetic order, and no other was tried at the face.", "The band edges are the crystal's own, and leave out the face's states in the gap.", "The moments are sizes, for each element's outermost atoms, however deep those lie. Each is within a sphere whose radius is about 0.4 of its atom's shortest bond, so a change in that bond at the face changes the value by that alone.", "The cut breaks 14.0 Nd–O (2.37 to 2.57 Å), 4.7 Co–O (2.07 Å) and 4.7 Mn–O (1.91 Å) bonds per nm², for the two new faces together.", "The band edges leave out the 4f levels of Nd, which may really lie in the gap and set the ionisation energy or the affinity.", "The slab is bare and stoichiometric. A learned potential (PET-OMat) chose its cut and starting positions, from which r²SCAN+U relaxed it, with its middle held. A reconstruction may have been missed.", "The remaining notes are on the crystal's structure and ground state.", "Nd is calculated as trivalent, with its 4f electrons held in the core, so their moment and levels are left out. Its PAW file is pslibrary's, regenerated with an added f projector that was set by agreement with VASP.", "In our tests on oxides, the gap in r²SCAN with a U missed measured ones by 0.5 eV on average, and was about as often too wide as too narrow.", "r²SCAN+U can choose the wrong magnetic order, or give one to a crystal that really has none."], "caution": "Some of these results are doubtful; see the notes after them.", "structure": {"cell": {"a": 5.423, "b": 5.555, "c": 9.41, "beta": 125.07}, "sites": [["Nd", "4e", 0.2616, 0.0514, 0.7498], ["Co", "2a", 0, 0, 0], ["Mn", "2d", 0.5, 0, 0.5], ["O", "4e", 0.1773, 0.0195, 0.2594], ["O", "4e", 0.2617, 0.7007, 0.0423], ["O", "4e", 0.3471, 0.2198, 0.0451]], "relaxed_in": "r²SCAN+U (U = 2.3 eV on Co and 1.7 eV on Mn)", "starting_structure": "a calculated one from the Materials Project", "slab": {"atoms": 60, "thickness_A": 16.3, "surface_cell": {"a": 5.55, "b": 7.7, "gamma": 90.0}}}, "values": {"surface_energy_J_per_m2": 1.55, "ionisation_energy_eV": 5.69, "electron_affinity_eV": 3.99, "ionisation_energy_hse06_eV": 6.09, "electron_affinity_hse06_eV": 3.61, "gap_at_face_eV": 1.08, "empty_surface_states_below_conduction_bottom_eV": 0.62, "tensile_surface_stress_averaged_over_directions_N_per_m": 1.2, "outer_atoms_move_out_from_slab_middle_A": {"O": -0.22}, "moment_within_spheres_of_topmost_atoms_μB": {"Co": 2.47, "Mn": 2.69}, "their_moment_within_spheres_in_the_crystal_μB": {"Co": 2.53, "Mn": 2.76}}, "ground_state": {"method": "r²SCAN+U", "program": "our DFT code", "energy_above_hull_meV_per_atom": 0, "magnetic_order_without_4f_moments": "ferromagnetic"}, "notes_on_the_results": {"notes": ["In HSE06 the crystal and the slab may have their open shells in different states, so its band edges are less sure.", "In the slab's middle, the orbitals that have a U started from the crystal's own filling. Near its faces they went on from a thinner slab's, which had started from that too. The free atoms were slightly shaken. Some or all of the outer Co ions ended in another filling than the crystal's. The outer ions' other fillings weren't searched, and one may lie lower.", "Another cut of this face gives 1.55 J/m²."]}, "run_times": {"this_property": ["The learned potential PET-OMat, first guess at the structure, which DFT may not use (20 atoms): 12 s on 4 vCPUs (AMD EPYC).", "The learned potential PET-OMat, screening and relaxations of candidate slabs, 3 runs (at most 96 atoms): from 2.2 min (1 face) to 7.6 min (14 faces) on 16 vCPUs, summing to 12 min.", "Our DFT code, r²SCAN+U relaxation in a fixed cell, 11 runs (spin-polarised): from 27 s (20 atoms, 60 k-points, 5 steps) to 13 min (120 atoms, 6 k-points, cell with vacuum, 6 steps) on 16 vCPUs, summing to 58 min.", "Our DFT code, r²SCAN+U single point (20 atoms, 54 k-points, spin-polarised): 51 s on 4 vCPUs (Intel Xeon).", "Our DFT code, r²SCAN+U single point, 14 runs (spin-polarised): from 12 s (20 atoms, 60 k-points) to 3.4 min (120 atoms, 6 k-points, cell with vacuum) on 16 vCPUs, summing to 21 min.", "Our DFT code, r²SCAN+U single point with band energies, 4 runs (spin-polarised, cell with vacuum): from 4.3 min (60 atoms, 12 k-points, bands at 29 k-points) to 12 min (120 atoms, 6 k-points, bands at 17 k-points) on 16 vCPUs (Intel Xeon), summing to 29 min.", "Our DFT code, r²SCAN+U single point with band energies (20 atoms, 36 k-points, bands at 1 k-point, spin-polarised): 30 s on 4 vCPUs (Intel Xeon).", "Our DFT code, HSE06 single point with band energies (20 atoms, 36 k-points, bands at 6 k-points, spin-polarised): 16 min on 16 vCPUs (Intel Xeon).", "Our DFT code, HSE06 single point, with its SCF unconverged, 2 runs (80 atoms, 4 k-points, spin-polarised, cell with vacuum): 20 to 53 min each on 32 vCPUs (Intel Xeon).", "Our DFT code, HSE06 single point, with its SCF unconverged (40 atoms, 6 k-points, spin-polarised, cell with vacuum): 8.2 min on 16 vCPUs (Intel Xeon).", "Our DFT code, HSE06 single point, 3 runs (40 atoms, 6 k-points, spin-polarised, cell with vacuum): 76 min to 2.9 h each on 16 vCPUs (Intel Xeon), summing to 6.0 h.", "Together these used 174 vCPU-hours.", "These runs were for 4 cuts of its faces together."]}}